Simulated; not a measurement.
{"formula": "Sc2ZrNiIr2Al3", "space_group": "Amm2", "property": "electric field gradients and quadrupole couplings", "method": {"name": "r²SCAN", "program": "our DFT code", "known_error": "These runs use's own PAW data, which differ from the ground state's."}, "notes": ["The gradients are for atoms at rest. Vzz is the tensor's principal value of largest size. A coupling is the size of eQVzz/h, for the isotope's tabulated quadrupole moment Q (Stone, IAEA, INDC(NDS)-0833, 2021). A site's number counts its element's sites in the structure's order.", "Spin–orbit coupling is left out, which can move the gradients at and beside Ir. In our tests it moved some heavy elements' by next to nothing, and Bi's in Bi₂Se₃ by over half."], "caution": "Some of these results are doubtful; see the notes after them.", "structure": {"cell": {"a": 3.595, "b": 12.019, "c": 6.916}, "sites": [["Sc", "4d", 0, 0.203, 0], ["Zr", "2a", 0, 0, 0.3864], ["Ni", "2a", 0, 0, 0.7911], ["Ir", "4e", 0.5, 0.1662, 0.2957], ["Al", "2b", 0.5, 0, 0.036], ["Al", "4e", 0.5, 0.1228, 0.6745]], "relaxed_in": "r²SCAN", "starting_structure": "a calculated one from the Open Quantum Materials Database"}, "values": {"sites": {"Sc": {"Vzz_1e21_V_per_m2": 2.3, "asymmetry": 0.54, "isotope": "45Sc", "quadrupole_coupling_size_MHz": 12.2, "highest_NQR_line_MHz": 2.54}, "Zr": {"Vzz_1e21_V_per_m2": -5.15, "asymmetry": 0.98, "isotope": "91Zr", "quadrupole_coupling_size_MHz": 21.9, "highest_NQR_line_MHz": 5.82}, "Ni": {"Vzz_1e21_V_per_m2": 2.37, "asymmetry": 0.0, "isotope": "61Ni", "quadrupole_coupling_size_MHz": 9.27, "highest_NQR_line_MHz": 4.64}, "Ir": {"Vzz_1e21_V_per_m2": 32.2, "asymmetry": 0.3, "Vzz_axis": "along a", "isotope": "191Ir", "quadrupole_coupling_size_MHz": 635, "highest_NQR_line_MHz": 322}, "Al1": {"Vzz_1e21_V_per_m2": -0.81, "asymmetry": 0.08, "isotope": "27Al", "quadrupole_coupling_size_MHz": 2.89, "highest_NQR_line_MHz": 0.865}, "Al2": {"Vzz_1e21_V_per_m2": -0.7, "asymmetry": 0.84, "isotope": "27Al", "quadrupole_coupling_size_MHz": 2.48, "highest_NQR_line_MHz": 0.673}}}, "ground_state": {"method": "r²SCAN", "program": "our DFT code", "energy_above_hull_meV_per_atom": 60, "magnetic_order": "none"}, "notes_on_the_results": {"notes": ["By Löwdin's projections in our DFT code, Ir's d orbitals hold 8.15 electrons, and dxy + dx²−y² − (dxz + dyz)/2 − dz² is −0.03, with z along the axis of Vzz. These counts move charge from anions to cations, so they compare only between sites with like neighbours, and to about 0.03 electron. A positive imbalance makes Vzz more positive, but uneven p orbitals, which aren't counted, often outweigh it.", "The gradient at Ir is less sure than the known error says.", "The gradient at Ni is less sure than the known error says. In our repeats of gradients over 0.3 × 10²¹ V/m² that passed our other checks, our DFT code's and VASP's sizes differed by over a quarter at 17 of 48 sites of Ni, against 4% of the sites of most other elements.", "At Sc, Zr, Ni, Al1 and Al2, a coarser mesh of k-points may change the gradient by up to a quarter, or by 0.04 × 10²¹ V/m² where it is small.", "Where the asymmetry is near 1, Vzz's sign and axis say little."]}, "run_times": {"this_property": ["Our DFT code, r²SCAN single point with electric field gradients (9 atoms, 2,688 k-points): 92 s on 4 vCPUs (Intel Xeon).", "Our DFT code, r²SCAN single point with electric field gradients on a coarser k-mesh as a check (9 atoms, 1,248 k-points): 80 s on 4 vCPUs (Intel Xeon).", "Our DFT code, r²SCAN single point (9 atoms, 576 k-points): 36 s on 4 vCPUs (AMD EPYC).", "Together these used 14 vCPU-minutes."]}}